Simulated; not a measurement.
{"formula": "WMo2Te2Se4", "space_group": "P3m1", "property": "second-order optical susceptibility", "method": {"name": "r²SCAN perturbation theory to third order, for the electrons at low frequency with the ions held, on the structure from r²SCAN+rVV10", "program": "The DFT code, with our own scripts for the figures over directions", "known_error": "The error of these figures isn't known, since our tests against measurement counted no such run."}, "notes": ["The response has local fields but no excitons, and keeps r²SCAN's own gap, which is about 0.9 eV on its k-mesh, though a mesh can miss the band edges.", "The values leave out spin–orbit coupling.", "The remaining notes are on the crystal's structure and ground state.", "Without spin–orbit coupling, a narrow gap in r²SCAN+rVV10 of a compound of Sb, Te, Hg or Tl can be too wide as well as too narrow."], "caution": "Some of these results are doubtful; see the notes after them.", "values": {"powder_d_pm_per_V": null, "largest_d_with_pump_and_harmonic_polarised_alike_pm_per_V": null}, "structure": {"cell": {"a": 3.375, "c": 20.889}, "sites": [["W", "1a", 0, 0, 0], ["Mo", "1a", 0, 0, 0.3604], ["Mo", "1b", "1/3", "2/3", 0.689], ["Te", "1b", "1/3", "2/3", 0.2714], ["Te", "1b", "1/3", "2/3", 0.4494], ["Se", "1a", 0, 0, 0.6107], ["Se", "1a", 0, 0, 0.7673], ["Se", "1b", "1/3", "2/3", 0.0785], ["Se", "1b", "1/3", "2/3", 0.9215]], "relaxed_in": "r²SCAN+rVV10", "starting_structure": "a calculated one from the Alexandria database"}, "ground_state": {"method": "r²SCAN+rVV10", "program": "dft", "energy_above_hull_meV_per_atom": 39, "magnetic_order": "none"}, "notes_on_the_results": {"notes": ["This run failed a check, so its figures are only in these notes, as calculated, and aren't given as values. In r²SCAN+rVV10 the least direct gap is only 0.68 eV, under our limit of 0.7 eV, below which a response of third order depends strongly on the gap, and may not be converged.", "d = χ⁽²⁾/2 in pm/V, with x along a and z along c: d₃₃ = +18.0, d₂₂ = −11.5, d₃₁ = −11.4, and symmetry gives the rest.", "Kurtz and Perry's root mean square over orientations, as for a powder, is 14.0 pm/V. With the pump and its harmonic polarised alike, d reaches 19.3 pm/V, at θ = 68° from z and φ = −30° from x.", "The electrons' refractive index at low frequency is 4.071 for light polarised across c and 2.484 along it. Miller's ratio, the powder's d over the cube of the mean susceptibility of 12.1, is 0.008 pm/V. The run bounds its own numerical error at 0.01 pm/V in an entry of d.", "The remaining notes are on the crystal's structure and ground state.", "In a separate calculation of its elastic constants at 0 K, a strain lowered the structure's energy, so it came out mechanically unstable. These values are for it undistorted."]}, "run_times": {"this_property": ["r²SCAN DFPT Raman tensors and χ⁽²⁾ with their ground state (9 atoms, 98 k-points, 588-point k-mesh for the density and further k-points of its own for the field's response): 20 min on 16 vCPUs (Intel Xeon)."]}}